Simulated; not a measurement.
{"formula": "Y2PdSi3", "space_group": "Imm2", "property": "relaxed structure and formation energy", "method": {"name": "r²SCAN", "program": "dft", "known_error": "On alloys and other crystals with few anions or none in our tests, it missed measured formation enthalpies by 0.05 eV per atom and volumes by 1.5% on average. Its competing phases and elements may have used any of our builds. Put on one zero, their energies agreed within 0.13 meV per atom in nine of ten, but about one magnetic run in fifty ended in another state."}, "notes": ["A learned potential took the relaxation's first steps, and DFT finished it. No distortion of lower symmetry was looked for, except any that an order of spins or orbitals brings, so the crystal may be unstable against one.", "The hull is built from a list of measured and predicted phases of these elements, in the same method. Most of those were relaxed by a learned potential and then loosely by DFT, which in a few left the potential's cell as it was.", "In our tests the cohesive energies of 22 transition metals missed by 0.4 eV per atom on average, and a compound carries its elements' errors in proportion.", "The states at the Fermi level are averaged over about 0.1 eV.", "A label such as Y1 counts that element's sites, in the structure's order.", "The formation energy is relative to hcp Y (ferromagnetic in r²SCAN, unlike the real metal; the moments lower that metal by about 40 meV per Y atom), fcc Pd (ferromagnetic in r²SCAN, unlike the real metal; the moments lower that metal by about 10 meV per Pd atom) and diamond Si."], "structure": {"cell": {"a": 3.947, "b": 4.145, "c": 14.227}, "sites": [["Y", "2a", 0, 0, 0], ["Y", "2b", 0, 0.5, 0.26], ["Pd", "2a", 0, 0, 0.5898], ["Si", "2a", 0, 0, 0.4256], ["Si", "2b", 0, 0.5, 0.6706], ["Si", "2b", 0, 0.5, 0.8339]], "relaxed_in": "r²SCAN", "before_relaxation": {"source": "a guess, made by putting other elements into another crystal's structure, and relaxing or resizing it with learned potentials", "space_group": "Imm2", "cell": {"a": 3.933, "b": 4.165, "c": 14.165}, "sites": [["Y", "2a", 0, 0, 0], ["Y", "2b", 0, 0.5, 0.2582], ["Pd", "2a", 0, 0, 0.5902], ["Si", "2a", 0, 0, 0.4252], ["Si", "2b", 0, 0.5, 0.6693], ["Si", "2b", 0, 0.5, 0.8334]]}}, "values": {"formation_energy_eV_per_atom": -0.908, "energy_above_hull_meV_per_atom": 56, "cohesive_energy_eV_per_atom": 5.3, "band_gap_eV": 0.0, "states_at_fermi_level_per_eV_per_atom": 0.48, "unenhanced_sommerfeld_coefficient_mJ_per_K2_per_mol_of_atoms": 1.12, "density_g_per_cm3": 5.26, "volume_Å3_per_atom": 19.4, "magnetic_order": "none", "dimensions_of_bonding": 3, "is_polar": true, "nearest_neighbours_Å": {"Si–Si": 2.32, "Pd–Si": 2.34, "Y–Si": 3.05}, "neighbours": {"Y1": "8 Si (4 at 3.05, 2 at 3.13 and 2 at 3.14 Å) and 4 Pd at 3.13 Å", "Y2": "10 Si (4 at 3.05, 4 at 3.13 and 2 at 3.14 Å) and 2 Pd at 3.12 Å", "Pd": "3 Si (1 at 2.34 and 2 at 2.37 Å) and 6 Y (2 at 3.12 and 4 at 3.13 Å)", "Si1": "1 Pd at 2.34 Å, 2 Si at 2.37 Å and 6 Y (4 at 3.05 and 2 at 3.14 Å)", "Si2": "1 Si at 2.32 Å, 2 Pd at 2.37 Å and 6 Y at 3.13 Å", "Si3": "3 Si (1 at 2.32 and 2 at 2.37 Å) and 6 Y (4 at 3.05 and 2 at 3.14 Å)"}, "shortest_distances_of_other_pairs_Å": {"Y–Y": 3.94, "Pd–Pd": 3.95}, "lowest_mixture_of_other_formulas": [{"formula": "Y3Pd2Si4", "space_group": "C2/m", "share_of_atoms": 0.6, "formation_energy_eV_per_atom": -0.974, "structure_is_from": "Alexandria"}, {"formula": "Y3Si5", "space_group": "P-62c", "share_of_atoms": 0.267, "formation_energy_eV_per_atom": -0.725, "structure_is_from": "our own calculations"}, {"formula": "YPdSi2", "space_group": "Pnma", "share_of_atoms": 0.133, "formation_energy_eV_per_atom": -0.893, "structure_is_by_analogy": true}], "energy_above_that_mixture_meV_per_atom": -11}, "notes_on_the_results": {"notes": ["The crystal lies 56 meV per atom above another structure of this formula, one from the Materials Project in space group P6/mmm. That structure has a formation energy of −0.963 eV per atom and 19.5 Å³ per atom, and is listed with 24 atoms in its primitive cell. On its own mesh of k-points, that structure's gap is zero in r²SCAN.", "The relaxed crystal is itself among the listed phases, one built by analogy with a form of Sm₂PdSi₃.", "No lower state came from starting with parallel or opposed spins."]}, "run_times": {"relaxation_and_ground_state": ["The learned potential PET-MAD, first guess at the structure, which DFT may not use (6 atoms): 11 s on 4 vCPUs (AMD EPYC).", "r²SCAN single point, 8 runs: from 10 s (6 atoms, 288 k-points, light settings) to 38 s (12 atoms, 144 k-points, spin-polarised, light settings) on 4 vCPUs (Intel Xeon), summing to 2.9 min.", "r²SCAN single point, 3 runs (12 atoms, 144 k-points, spin-polarised, light settings): 13 to 32 s each on 16 vCPUs (Intel Xeon), summing to 66 s.", "r²SCAN relaxation (6 atoms, 336 k-points, 6 steps): 26 s on 4 vCPUs (Intel Xeon).", "r²SCAN relaxation (6 atoms, 800 k-points, 5 steps): 14 s on 16 vCPUs (Intel Xeon).", "r²SCAN single point with band energies (6 atoms, 392 k-points, bands at 327 k-points): 12 s on 16 vCPUs (Intel Xeon).", "Together these used 38 vCPU-minutes."]}}